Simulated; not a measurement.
{"formula": "BaCuSb2Te4", "space_group": "Cmcm", "property": "Bader charges", "method": {"name": "r²SCAN+rVV10, with Bader's analysis of the density", "program": "our DFT code", "known_error": "In our tests on over 100 crystals, our DFT code's and VASP's mean charges of an element differed by 0.01 e in the median, and by about 0.3 e at most, in perchlorates, where our DFT code's match a calculation with all the electrons."}, "notes": ["Sites are numbered by element in the order of the structure's list, and are given only where an element's atoms differ by 0.05 e or more.", "A Bader charge is not an oxidation state: in a salt it's usually smaller, and in an alloy it also counts how the atoms share the space.", "Our own script averages the atoms' charges, and gives any maximum of the density on a bond between two like atoms of a non-metal or metalloid to those atoms.", "Electrons between the atoms, as in an electride, count as an atom's unless the density has a maximum there.", "The values leave out spin–orbit coupling."], "structure": {"cell": {"a": 4.675, "b": 14.115, "c": 15.261}, "sites": [["Ba", "4c", 0, 0.1147, 0.25], ["Cu", "4c", 0, 0.8521, 0.25], ["Sb", "8f", 0, 0.3693, 0.0525], ["Te", "4a", 0, 0, 0], ["Te", "4c", 0, 0.4321, 0.25], ["Te", "8f", 0, 0.2665, 0.6142]], "relaxed_in": "r²SCAN+rVV10", "starting_structure": "a calculated one from the Alexandria database"}, "values": {"mean_charges_e": {"Ba": 1.41, "Cu": 0.18, "Sb": 0.53, "Te": -0.66}, "charges_of_unlike_sites_e": {"Te1": -0.55, "Te2": -0.74, "Te3": -0.68}, "mean_basin_volumes_Å3": {"Ba": 29.2, "Cu": 16.5, "Sb": 26.5, "Te": 38.3}}, "ground_state": {"method": "r²SCAN+rVV10", "program": "our DFT code", "energy_above_hull_meV_per_atom": 105, "magnetic_order": "none"}, "run_times": {"this_property": ["Our DFT code, r²SCAN+rVV10 single point with Bader charges (16 atoms, 192 k-points): 49 s on 16 vCPUs (Intel Xeon)."]}}